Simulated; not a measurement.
{"formula": "Mg2NiRh", "space_group": "P4/mmm", "property": "orbital make-up of the electronic states", "method": {"name": "r²SCAN, with Löwdin's projections of the states", "program": "our DFT code", "known_error": "In our tests on 61 crystals, our DFT code and VASP agreed within 0.05 eV on a centre and 1 point on a share nine times in ten, but another choice of orbitals often changes a share by 10 to 60% of itself, and typically moves a centre by 0.1 eV, or by 0.3 for an early metal's d and 0.7 for a metal's p."}, "notes": ["Our DFT code projects the states on free atoms' orbitals, made orthogonal by Löwdin's method, and our own script averages over energy, so counts and shares are approximate.", "A shell's centre is the mean energy of the middle 80% of its filled states, over all its element's atoms, and its marks are the means around their 10% and 90% points. Its count includes its share of the bonds, so a formally empty shell has one too.", "Energies are from the Fermi level, and states are counted down to −12 eV. A shell may have gaps between its marks, so its centre is a mean and needn't be a level. Weight in a distant band can pull a mark far out, and the centre too.", "Densities of states are of both spins, and are converged to about 5%, except beside narrow peaks and in dips. Those at the Fermi level are averaged over about 0.1 eV, so beside a steep edge they take in its tail.", "The rest of the states lies in shells that aren't named, such as most elements' outer s, or in no orbital, as between the atoms. Most metals' empty p shells aren't projected on, so their neighbours' counts and shares take in part of that weight."], "caution": "The crystal's structure or ground state is in some doubt; see the notes after the results.", "values": {"filled_shells": {"Ni 3d": {"electrons_per_atom": 9.1, "centre_eV": -1.33, "lower_mark_eV": -2.4, "upper_mark_eV": -0.7}, "Rh 4d": {"electrons_per_atom": 8.9, "centre_eV": -1.89, "lower_mark_eV": -3.4, "upper_mark_eV": -0.7}}, "states_at_the_fermi_level_per_eV_per_atom": 0.38, "mean_states_per_eV_per_atom_in_ranges_from_the_fermi_level": {"−1.5 to 0 eV": 1.8, "−0.3 to 0 eV": 0.48, "0 to 0.3 eV": 0.31, "0 to 1.5 eV": 0.31}, "shares_at_the_fermi_level_percent": {"Ni 3d": 32, "Rh 4d": 29, "the rest": 39}, "states_at_the_fermi_level_per_eV_per_atom_of_its_element": {"Ni 3d": 0.48, "Rh 4d": 0.43}}, "structure": {"cell": {"a": 3.077, "c": 6.018}, "sites": [["Mg", "2g", 0, 0, 0.2489], ["Ni", "1c", 0.5, 0.5, 0], ["Rh", "1d", 0.5, 0.5, 0.5]], "relaxed_in": "r²SCAN", "starting_structure": "a calculated one from the Alexandria database"}, "ground_state": {"method": "r²SCAN", "program": "our DFT code", "energy_above_hull_meV_per_atom": 41, "magnetic_order": "none"}, "notes_on_the_results": {"notes": ["Within 1.5 eV of the Fermi level the density of states, per eV and atom and averaged over about 0.1 eV, is highest (3.55) at −1.05 eV. It stays above half of that from −1.53 to −0.68 eV, which reaches beyond those 1.5 eV. Within 1.5 eV of the Fermi level it is lowest (0.25) at +0.65 eV.", "The remaining notes are on the crystal's structure and ground state.", "Another structure of this formula, one from the Materials Project in space group Fm-3m, lies 20 meV per atom below the crystal."]}, "run_times": {"this_property": ["Our DFT code, r²SCAN single point with density of states (4 atoms, 864 k-points, 4,851-point k-mesh for the density of states): 34 s on 4 vCPUs (Intel Xeon)."]}}